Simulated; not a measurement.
{"formula": "AlI3", "space_group": "P2_1/c", "property": "relaxed structure and ground state", "method": {"name": "BEEF-vdW", "program": "VASP 6.6.1", "in_general": "The crystal is relaxed with density functional theory in VASP, a plane-wave PAW code, using BEEF-vdW, a nonlocal van der Waals functional that was trained on molecules, solids and surfaces, with spin. DFT starts from a learned potential's guess (PET-MAD or PET-OMat) where that lies near the starting structure, and from the starting structure too where the guess goes far. A few collinear magnetic orders are tried wherever a moment survives, and the relaxation keeps the starting symmetry unless such an order lowers it. All this is at 0 K, for perfectly ordered crystals, without zero-point energy, spin–orbit coupling or a Hubbard U. VASP gives the energies, forces and stresses, and our own optimiser moves the atoms and the cell, with the stress corrected for the finite cutoff.", "caveats": ["Spin–orbit coupling, which is left out, may narrow this gap. In our tests on 207 iodides, pooled over methods from PBE and r²SCAN to hybrids and G₀W₀, it took 0.2 eV off the gap in the median, and up to 0.5."]}, "values": {"volume_Å3_per_atom": 49.89, "density_g_per_cm3": 3.39, "formation_energy_eV_per_atom": -0.685, "band_gap_eV": 3.21, "least_direct_gap_eV": 3.24, "magnetic_order": "none"}, "structure": {"cell": {"a": 10.103, "b": 6.554, "c": 12.698, "beta": 108.3}, "sites": [["Al", "4e", 0.1893, 0.0038, 0.0472], ["I", "4e", 0.0018, 0.715, 0.3894], ["I", "4e", 0.3172, 0.2617, 0.457], ["I", "4e", 0.3227, 0.7257, 0.7018]], "relaxed_in": "BEEF-vdW", "starting_structure": "a measured one from the Crystallography Open Database", "before_relaxation": {"space_group": "P2_1/c", "cell": {"a": 9.591, "b": 6.069, "c": 11.902, "beta": 108.05}, "sites": [["Al", "4e", 0.1947, 0.0019, 0.0485], ["I", "4e", 0.0008, 0.7312, 0.3833], ["I", "4e", 0.3274, 0.2495, 0.4538], ["I", "4e", 0.3295, 0.7448, 0.7094]]}}, "measured": ["Measured at an unlisted temperature: a = 9.591 Å, b = 6.069 Å, c = 11.902 Å and β = 108.05° (Zeitschrift für Kristallographie 219, 88, 2004; COD 8104000). The relaxed volume is 21.2% larger. In the measured cell, the relaxed fractional coordinates put every atom within 0.15 Å of its measured place."], "notes_on_the_results": {"notes": ["Relaxed AlI₃: space group P2_1/c, 16 atoms in the primitive cell, 49.89 Å³ per atom, 3.39 g/cm³", "Neighbours: Al has 4 I (2 at 2.50 and 2 at 2.70 Å) [AlI₄ tetrahedron, angles 95 to 120°]. I1 has 2 Al at 2.70 Å (85° apart). I2 has 1 Al at 2.50 Å. I3 has 1 Al at 2.50 Å. The shortest Al–Al distance is 3.63 Å.", "The strongest bonds, judged by their lengths, form separate Al₂I₆ groups, and the shortest contact between those is I–I at 4.56 Å.", "Formation energy: −0.685 eV per atom, from fcc Al (space group Fm-3m) and solid I₂ (space group Cmce).", "Magnetism: no moments survive from a start with parallel spins.", "Band gap (BEEF-vdW): 3.21 eV, indirect, from a point near k = (0.41, 0.46, 0.12) to a point near k = (0.25, 0.25, −0.25). The least direct gap is 3.24 eV, at Γ. Spin–orbit coupling, which is left out, may narrow this gap. In our tests on 207 iodides, pooled over methods from PBE and r²SCAN to hybrids and G₀W₀, it took 0.2 eV off the gap in the median, and up to 0.5. Here k is in the reciprocal axes of the conventional cell."]}, "run_times": {"this_calculation": ["VASP, BEEF-vdW single point (16 atoms, 9 k-points, spin-polarised, light settings): 81 s on 32 vCPUs (AMD EPYC).", "The learned potential PET-OMat, finite-difference Hessian to precondition DFT's relaxation, 2 runs (16 atoms): 10 to 14 s each on 4 vCPUs (AMD EPYC).", "VASP, BEEF-vdW relaxation, 2 runs (16 atoms): 5.3 min (32 k-points, 3 steps) and 8.2 min (9 k-points, 6 steps) on 32 vCPUs (AMD EPYC).", "VASP, BEEF-vdW single point with band energies (16 atoms, 12 k-points, bands at 155 k-points): 3.9 min on 32 vCPUs (Intel Xeon).", "Together these used 10 vCPU-hours."]}}